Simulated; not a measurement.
{"formula": "Ca6MgAg", "space_group": "I4/mmm", "property": "electric field gradients and quadrupole couplings", "method": {"name": "r²SCAN", "program": "dft", "known_error": "In our tests on 74 crystals, 83 quadrupole couplings of various elements lay typically 10% from the measured ones, and within 25% four times in five, though small ones can be far off."}, "notes": ["The gradients are for atoms at rest. Vzz is the tensor's principal value of largest size. A coupling is the size of eQVzz/h, for the isotope's tabulated quadrupole moment Q (Stone, IAEA, INDC(NDS)-0833, 2021). A site's number counts its element's sites in the structure's order."], "caution": "Some of these results are doubtful; see the notes after them.", "structure": {"cell": {"a": 5.43, "c": 19.262}, "sites": [["Ca", "4e", 0, 0, 0.2475], ["Ca", "8g", 0, 0.5, 0.0984], ["Mg", "2a", 0, 0, 0], ["Ag", "2b", 0, 0, 0.5]], "relaxed_in": "r²SCAN", "starting_structure": "a calculated one from the Alexandria database"}, "values": {"sites": {"Ca1": {"Vzz_1e21_V_per_m2": -0.33, "asymmetry": 0.0, "isotope": "43Ca", "quadrupole_coupling_size_MHz": 0.325, "highest_NQR_line_MHz": 0.07}, "Ca2": {"Vzz_1e21_V_per_m2": -0.06, "asymmetry": 0.33, "isotope": "43Ca", "quadrupole_coupling_size_MHz": 0.058, "highest_NQR_line_MHz": 0.012}, "Mg": {"Vzz_1e21_V_per_m2": -0.24, "asymmetry": 0.0, "Vzz_axis": "along c", "isotope": "25Mg", "quadrupole_coupling_size_MHz": 1.13, "highest_NQR_line_MHz": 0.339}, "Ag": {"Vzz_1e21_V_per_m2": 2.48, "asymmetry": 0.0}}}, "ground_state": {"method": "r²SCAN", "program": "dft", "energy_above_hull_meV_per_atom": 53, "magnetic_order": "none"}, "notes_on_the_results": {"notes": ["At Ca1, Ca2 and Ag, a coarser mesh of k-points may change the gradient by up to a quarter, or by 0.04 × 10²¹ V/m² where it is small."]}, "run_times": {"this_property": ["r²SCAN single point with electric field gradients (8 atoms, 1,728 k-points): 15 s on 16 vCPUs (AMD EPYC).", "r²SCAN single point with electric field gradients (8 atoms, 800 k-points): 18 s on 4 vCPUs (AMD EPYC).", "Together these used 5.2 vCPU-minutes."]}}